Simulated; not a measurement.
{"formula": "AgSbS2", "space_group": "C2/c", "property": "Seebeck coefficient against doping and temperature", "of": {"carriers": "electrons"}, "method": {"name": "Boltzmann equation at a constant relaxation time, on HSE06's bands with spin–orbit coupling, as our own script fitted them to its levels and r²SCAN's", "program": "The DFT code and BoltzTraP2 26.3.1", "known_error": "In our only tests with gaps over 1 eV in r²SCAN, on three oxides and TiCoSb, whose gaps reach 2.2 eV, it fell short of all 14 measured coefficients, typically by a third. Our checks add no k-points between the lines that a note describes, so a value can occasionally be off by several times what they show, above all where many bands cross near an edge, as in a supercell."}, "notes": ["Each mass is that of one parabolic band with as many electrons and the same conductivity or Seebeck coefficient.", "While one sign of carrier conducts, the coefficient depends on how the relaxation time changes with energy, and not on its length. The second set of values has scattering in proportion to the density of states, which in doped crystals missed measurements by more, nearly always falling short, and sometimes had the wrong sign.", "The highest power factor is sought among the dopings of 10¹⁷ to 10²¹ per cm³ that give the coefficient the carriers' own sign, and leave the Fermi level within 0.5 eV of the gap.", "Doping only moves the Fermi level in the static crystal's bands, which is crude at 10²¹ per cm³. Phonon drag and polarons are left out, and whether the crystal can be so doped or so heated isn't calculated.", "The remaining notes are on the crystal's structure and ground state.", "r²SCAN puts Cu's and Ag's filled d levels too high, so such a compound's gap is typically 0.6 to 1.1 eV too narrow, and can close."], "caution": "Some of these results are doubtful; see the notes after them.", "structure": {"cell": {"a": 12.796, "b": 4.627, "c": 13.274, "beta": 98.65}, "sites": [["Ag", "4a", 0, 0, 0], ["Ag", "4e", 0, 0.4918, 0.25], ["Sb", "8f", 0.2451, 0.0244, 0.8722], ["S", "8f", 0.1087, 0.3075, 0.4142], ["S", "8f", 0.1439, 0.1522, 0.699]], "relaxed_in": "r²SCAN", "starting_structure": "a measured one from the Crystallography Open Database"}, "values": {"net_doping_per_cm3": [1e+18, 1e+19, 1e+20, 1e+21], "seebeck_coefficient_microvolt_per_K": {"300 K": [-523, -327, -148, -21], "600 K": [-607, -409, -215, -52], "900 K": [-651, -453, -257, -84]}, "seebeck_coefficient_with_scattering_by_density_of_states_microvolt_per_K": {"300 K": [-467, -273, -111, 20], "600 K": [-566, -368, -182, 1], "900 K": [-610, -412, -216, -25]}, "seebeck_coefficient_by_axis_microvolt_per_K": {"best conducting": {"300 K": [-529, -333, -154, -22], "600 K": [-612, -414, -219, -55], "900 K": [-655, -457, -261, -90]}, "second": {"300 K": [-524, -328, -150, -16], "600 K": [-608, -410, -216, -39], "900 K": [-647, -448, -252, -64]}, "third": {"300 K": [-480, -283, -94, -89], "600 K": [-553, -356, -164, -146], "900 K": [-638, -441, -256, -183]}}, "conductivity_over_relaxation_time_1e18_per_ohm_m_s": {"300 K": [0.04, 0.4, 3.7, 27], "600 K": [0.035, 0.35, 3.4, 25], "900 K": [0.031, 0.31, 3.0, 22]}, "conductivity_over_relaxation_time_by_axis_1e18_per_ohm_m_s": {"best conducting": {"300 K": [0.058, 0.58, 5.6, 42], "600 K": [0.054, 0.54, 5.3, 39], "900 K": [0.048, 0.48, 4.7, 36]}, "second": {"300 K": [0.052, 0.51, 4.8, 37], "600 K": [0.046, 0.46, 4.5, 32], "900 K": [0.041, 0.4, 3.9, 27]}, "third": {"300 K": [0.01, 0.1, 0.75, 1.9], "600 K": [0.0061, 0.06, 0.5, 2.7], "900 K": [0.0045, 0.044, 0.4, 3.3]}}, "fermi_level_above_the_conduction_band_bottom_eV": {"300 K": [-0.09, -0.03, 0.05, 0.27], "600 K": [-0.24, -0.12, 0.01, 0.25], "900 K": [-0.41, -0.23, -0.04, 0.23]}, "conductivity_mass_in_electron_masses": {"300 K": [0.7, 0.71, 0.75, 1.0], "600 K": [0.79, 0.8, 0.82, 1.1], "900 K": [0.9, 0.91, 0.93, 1.3]}, "seebeck_mass_in_electron_masses": {"300 K": [1.3, 1.3, 1.3, 0.7], "600 K": [1.2, 1.2, 1.2, 0.87], "900 K": [1.1, 1.1, 1.1, 0.98]}, "highest_power_factor_over_relaxation_time_1e10_W_per_m_K2_s": {"300 K": 8.2, "600 K": 17, "900 K": 24}, "doping_at_that_power_factor_per_cm3": {"300 K": 1e+20, "600 K": 2e+20, "900 K": 3e+20}, "seebeck_coefficient_at_that_power_factor_microvolt_per_K": {"300 K": -143, "600 K": -166, "900 K": -175}, "gap_of_these_bands_eV": 2.09}, "ground_state": {"method": "r²SCAN", "program": "dft", "energy_above_hull_meV_per_atom": 0, "magnetic_order": "none"}, "notes_on_the_results": {"notes": ["The bands are r²SCAN's, corrected by a fit to HSE06's own levels at 36 k-points. Near the edges the fit misses a point that is left out of it by about 4 meV, on average.", "The bands have a gap of 2.09 eV, against a gap of 1.57 eV in r²SCAN with spin–orbit coupling.", "The sums count the calculated bands' states within 1.2 eV of the band edges, with BoltzTraP2's limit on the Fermi function's argument (fd._FD_XMAX) set to 60. For the second set, our script finds the mean squared velocity at each energy in bins of 0.005 meV, on up to eight randomly shifted k-meshes.", "BoltzTraP2 interpolated the bands from 1,961 k-points that symmetry leaves distinct, and misses further points near the edges by about 1 meV. The crystal's lattice planes lie up to 13.1 Å apart, so each k-point near a band edge was put on a line of 16 across the zone, at right angles to those planes. As a check, the sums were repeated with lines of half as many, and with a Fourier series that is smoother from one line to the next, each time with other random shifts. That changes the given tables of Seebeck coefficients and conductivities by 2% or less, with a coefficient's size taken as at least 86 μV/K and at most 500.", "The values without an axis are for grains of all orientations side by side. In so low a symmetry the axes are the conductivity's principal ones, which are found anew at each doping and temperature. It can conduct under 5% as well along the third as it does at best, so the coefficient there is of little use.", "The remaining notes are on the crystal's structure and ground state.", "Learned potentials relaxed some other structures of this formula and put them higher, and DFT didn't calculate them, so one may still be lower."]}, "run_times": {"this_property": ["r²SCAN+SOC single point with band energies, 29 runs (16 atoms, 30 k-points): from 16 s (bands at 6 k-points) to 4.0 min (bands at 78 k-points) on 16 vCPUs, summing to 37 min.", "Gaussian-process model of a hybrid's correction to the bands, 3 runs: 2 to 3 s each on 4 vCPUs (AMD EPYC), summing to 7 s.", "HSE06+SOC single point with band energies, 4 runs (16 atoms, 12 k-points, light settings): from 1.7 min (bands at 6 k-points) to 3.3 min (bands at 9 k-points) on 32 vCPUs (AMD EPYC), summing to 10 min.", "BoltzTraP2, band interpolation and Boltzmann transport, 3 runs (16 atoms, 14 bands): from 14 s (984 irreducible k-points) to 36 s (1,961 irreducible k-points) on 4 vCPUs (Intel Xeon), summing to 84 s.", "Together these used 15 vCPU-hours."]}}